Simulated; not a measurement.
{"material": "amorphous SiO₂/largely crystalline HfO₂ with an oxide layer of 75% Ba and 25% Yb", "family": "dipole layers between amorphous silica and largely crystalline hafnia", "design": {"dopant": "Yb", "codopant": "Ba", "share": 75}, "added_cations_1e14_per_cm2": {"Ba": 5.44, "Yb": 1.81}, "method": "Learned potentials made this structure. NEP89 quenched the two films, and PET-MAD relaxed them, and then, with every mass set to 25 u, melted the middle of the stack at 5000 K, held it at 3200 K for 4.5 ps, cooled it to 1400 K in 9 ps and then to 100 K, and relaxed it. r²SCAN in VASP at 420 eV (PAW, Γ point, dipole correction) then relaxed it for up to 12 steps, towards 0.12 eV/Å. Atoms tagged 0 stayed where the potentials put them, and those tagged 2 moved as one body. A threshold shift is the vacuum step of a blank, which is the same stack with a layer of HfO₂, less this stack's. The learned potential is poor for open 4f shells, so it melted Lu in place of Yb, and only the DFT relaxation tells the two apart. There Yb is trivalent, with its 4f electrons held in the core, so their levels are left out of the gap. Our DFT code has no PAW file of Eu, Gd or Yb with 4f in the core, so VASP calculated these cells. The undoped ones are our DFT code's.", "check_against_measurements": "This method missed its check: for six elements, differences between mean shifts were 0.32 V off, where 0.25 was allowed and predicting no change gives 0.44. That supports a large change's direction, and not its size. The other quantities are unchecked. No measured shift was compared for Ba. No measured shift was compared for Yb.", "limits": "There is no silicon channel, gate metal or fixed charge, and the layer was put at the interface by hand. The potentials have no explicit long-range electrostatics. PET-MAD's energies favour large dipoles more than r²SCAN's do, so it probably exaggerates differences between layers. The slab's free faces can set its gap. The melt's height is fixed by an assumed volume for each oxide, which the added thickness mostly repeats.", "note": "This is one small glass. Its step scatters from glass to glass by 0.6 to 1.2 V, depending on the layer, so only the mean of many is a prediction. A state's shares are of its weight inside VASP's PAW spheres, and another division would give other shares.", "zero_of_the_shifts": "The blank only adds HfO₂ to HfO₂, which should shift nothing, yet its vacuum step lies 0.26 ± 0.05 V from that of the stack with no layer, for an unknown cause. So the zero of these shifts is unsure by about that much, and those from the blank were mostly more negative than the measured ones.", "threshold_shift_of_all_cells_V": {"mean": -1.179, "standard_error": 0.086, "cells": 127, "mean_from_the_stack_with_no_layer": -0.911}, "r2SCAN": {"vacuum_step_hafnia_less_silica_eV": 0.797, "slab_gap_eV": 2.76, "highest_filled_state_shares": {"Si": 0.0, "O": 0.89, "Hf": 0.1, "Ba": 0.0, "Yb": 0.01}, "lowest_empty_state_shares": {"Si": 0.44, "O": 0.56, "Hf": 0.0, "Ba": 0.0, "Yb": 0.0}, "threshold_shift_V": -2.325, "largest_force_left_eV_per_angstrom": 0.157, "dopants": {"Ba": {"effective_coordination_number": 5.63, "oxygen_bond_angstrom": 2.725, "share_of_its_oxygens_on_Si": 0.56, "share_of_its_oxygens_on_Hf": 0.44}, "Yb": {"effective_coordination_number": 5.1, "oxygen_bond_angstrom": 2.193, "share_of_its_oxygens_on_Si": 0.4, "share_of_its_oxygens_on_Hf": 0.7}}, "Si_O_Si_bridges": 42, "oxygens_on_one_Si": 12, "O_O_bonds": 0}, "structure_from_the_learned_potentials": {"cell_angstrom": [10.5, 10.5, 30.0], "elements": "Si O O O O O O O O O Si O Si O O Si Si Si O O O O Si O O O O O Si O O Si O O O Si Si O O O O O O O O Si O Si O O Si Si Si O Si Si Si Si O O Si O O Si O O O Si O O Si O O O Hf Hf Hf O O Hf Hf O O O O Hf O O O Hf O O Hf O O O Hf O O Hf Hf Hf O Hf O O O O Hf O Hf O O O Hf Hf O O O O Hf O Hf O Hf O O O O Hf O O O O O O O Hf O O O O Hf Hf Ba Ba O O O Ba Ba O O Ba Yb O O O Ba Yb O", "tags": "10111111100010110000100100100100111111000100100010111111100011001100011121121111111122221112121212122121122122222111212221212212122211211121122211111111111111111", "positions_angstrom": [[6.284, 3.704, 11.621], [1.604, 3.578, 8.829], [9.111, 2.165, 12.604], [2.065, 2.385, 11.089], [7.658, 5.369, 15.27], [10.08, 8.884, 9.953], [9.878, 2.234, 15.078], [5.567, 4.737, 10.644], [7.347, 9.619, 9.749], [5.848, 6.997, 9.192], [1.526, 3.075, 7.296], [8.261, 9.441, 5.565], [9.017, 2.58, 11.046], [1.726, 1.472, 7.231], [8.825, 7.907, 12.248], [9.509, 7.583, 10.839], [8.939, 3.014, 6.211], [4.393, 4.19, 7.238], [9.164, 0.213, 7.688], [5.529, 4.785, 6.18], [5.066, 0.119, 10.777], [5.599, 0.946, 6.394], [9.341, 0.075, 6.07], [0.238, 6.57, 11.106], [7.541, 5.536, 7.749], [2.897, 3.779, 6.632], [5.864, 0.163, 13.282], [0.413, 10.182, 5.808], [8.28, 0.438, 9.008], [2.079, 6.946, 12.811], [4.138, 5.215, 8.471], [7.196, 8.347, 6.197], [10.2, 3.564, 10.614], [5.444, 3.771, 15.159], [1.62, 10.394, 10.622], [1.931, 0.948, 11.8], [1.172, 9.151, 9.654], [5.275, 2.464, 12.01], [1.435, 9.415, 8.049], [3.192, 10.084, 6.16], [8.231, 4.339, 5.508], [0.856, 0.97, 13.027], [5.116, 2.912, 7.934], [6.744, 0.899, 8.723], [8.43, 6.79, 9.885], [7.1, 5.345, 6.19], [7.702, 2.66, 7.235], [7.386, 6.855, 8.693], [2.034, 7.876, 10.038], [7.171, 6.848, 5.509], [1.324, 3.664, 10.415], [4.76, 5.903, 9.826], [4.936, 0.872, 12.229], [7.539, 3.141, 10.758], [5.785, 10.132, 9.482], [6.282, 4.975, 14.482], [10.488, 2.284, 13.578], [1.708, 10.411, 6.792], [7.702, 8.119, 7.727], [9.097, 1.572, 5.419], [0.969, 0.421, 17.318], [1.885, 1.299, 16.302], [4.488, 10.1, 8.389], [6.295, 1.896, 7.532], [9.097, 1.269, 10.064], [3.352, 0.661, 12.578], [5.653, 8.899, 6.215], [4.717, 10.113, 6.78], [10.487, 3.394, 6.722], [2.039, 4.958, 10.998], [2.033, 6.665, 11.2], [3.803, 6.58, 10.889], [4.747, 5.973, 24.58], [8.242, 3.093, 20.05], [3.007, 8.31, 18.777], [6.186, 9.476, 23.054], [0.924, 0.841, 20.133], [2.297, 7.502, 16.714], [9.684, 4.478, 17.979], [7.624, 0.882, 20.196], [10.492, 7.64, 20.514], [6.593, 9.552, 20.833], [0.771, 3.629, 13.3], [4.373, 3.903, 19.889], [2.306, 5.975, 24.529], [0.936, 2.476, 23.048], [9.998, 9.475, 24.58], [5.071, 0.726, 22.762], [0.844, 5.752, 20.955], [5.949, 10.038, 17.426], [1.04, 7.484, 18.922], [10.32, 7.726, 22.766], [0.957, 6.23, 17.274], [5.072, 7.724, 22.767], [1.187, 4.91, 15.778], [10.322, 4.226, 22.764], [8.837, 8.926, 17.47], [2.306, 2.476, 24.522], [3.432, 6.571, 19.677], [8.852, 4.224, 24.157], [6.189, 2.475, 23.059], [6.343, 4.133, 20.173], [9.998, 5.975, 24.58], [7.292, 7.659, 20.254], [0.888, 9.415, 20.977], [5.071, 4.224, 22.766], [2.347, 0.723, 22.567], [1.709, 4.557, 18.522], [0.937, 5.976, 23.054], [2.306, 9.479, 24.527], [3.599, 4.223, 24.155], [7.556, 2.478, 24.536], [7.599, 4.221, 22.573], [5.234, 0.734, 16.121], [2.709, 4.884, 20.222], [9.858, 4.227, 20.027], [7.599, 0.73, 22.573], [8.892, 6.105, 20.227], [7.598, 7.725, 22.572], [4.746, 9.474, 24.578], [3.6, 0.723, 24.152], [9.469, 0.653, 20.365], [6.186, 5.974, 23.056], [7.801, 0.063, 18.298], [3.6, 7.724, 24.156], [7.556, 9.478, 24.527], [9.03, 8.594, 19.59], [2.349, 4.227, 22.568], [9.631, 7.084, 16.837], [8.851, 7.724, 24.156], [10.0, 2.474, 24.577], [10.32, 0.724, 22.762], [6.524, 4.37, 18.258], [6.246, 6.029, 20.9], [4.747, 2.472, 24.581], [6.058, 2.193, 21.001], [2.829, 1.645, 19.884], [4.352, 0.725, 20.557], [7.556, 5.976, 24.529], [5.46, 0.884, 18.912], [7.12, 7.562, 18.264], [2.349, 7.725, 22.572], [0.936, 9.475, 23.052], [8.852, 0.725, 24.157], [7.216, 1.76, 14.853], [3.139, 4.816, 13.681], [6.854, 4.316, 13.005], [5.384, 6.246, 14.113], [7.421, 9.259, 16.089], [6.85, 8.28, 13.696], [3.08, 9.454, 15.206], [3.793, 9.41, 20.245], [0.282, 1.595, 18.255], [4.238, 2.81, 17.453], [7.915, 5.677, 17.373], [1.775, 10.079, 18.445], [10.376, 9.942, 16.648], [4.423, 8.811, 17.456], [10.133, 5.938, 13.662], [0.447, 3.151, 16.707], [0.643, 2.794, 20.847]]}, "structure_after_r2SCAN": {"cell_angstrom": [10.5, 10.5, 30.0], "elements": "Si O O O O O O O O O Si O Si O O Si Si Si O O O O Si O O O O O Si O O Si O O O Si Si O O O O O O O O Si O Si O O Si Si Si O Si Si Si Si O O Si O O Si O O O Si O O Si O O O Hf Hf Hf O O Hf Hf O O O O Hf O O O Hf O O Hf O O O Hf O O Hf Hf Hf O Hf O O O O Hf O Hf O O O Hf Hf O O O O Hf O Hf O Hf O O O O Hf O O O O O O O Hf O O O O Hf Hf Ba Ba O O O Ba Ba O O Ba Yb O O O Ba Yb O", "tags": "10111111100010110000100100100100111111000100100010111111100011001100011121121111111122221112121212122121122122222111212221212212122211211121122211111111111111111", "positions_angstrom": [[6.31, 3.708, 11.566], [1.604, 3.578, 8.829], [9.133, 2.184, 12.579], [2.118, 2.36, 11.014], [7.79, 5.201, 15.211], [10.108, 8.862, 9.945], [10.06, 2.219, 15.028], [5.604, 4.745, 10.589], [7.351, 9.617, 9.737], [5.848, 6.997, 9.192], [1.526, 3.075, 7.296], [8.261, 9.441, 5.565], [9.034, 2.586, 11.018], [1.726, 1.472, 7.231], [8.887, 7.882, 12.238], [9.546, 7.555, 10.826], [8.939, 3.014, 6.211], [4.393, 4.19, 7.238], [9.164, 0.213, 7.688], [5.529, 4.785, 6.18], [5.066, 0.101, 10.77], [5.599, 0.946, 6.394], [9.341, 0.075, 6.07], [0.277, 6.546, 11.076], [7.541, 5.536, 7.749], [2.897, 3.779, 6.632], [5.972, 0.233, 13.21], [0.413, 10.182, 5.808], [8.28, 0.438, 9.008], [2.12, 6.976, 12.794], [4.138, 5.215, 8.471], [7.196, 8.347, 6.197], [10.214, 3.56, 10.562], [5.502, 3.727, 15.056], [1.684, 10.362, 10.599], [1.986, 0.941, 11.758], [1.199, 9.131, 9.65], [5.273, 2.486, 11.914], [1.435, 9.415, 8.049], [3.192, 10.084, 6.16], [8.231, 4.339, 5.508], [0.868, 0.965, 12.929], [5.116, 2.912, 7.934], [6.744, 0.899, 8.723], [8.448, 6.788, 9.867], [7.1, 5.345, 6.19], [7.702, 2.66, 7.235], [7.386, 6.855, 8.693], [2.053, 7.842, 10.0], [7.171, 6.848, 5.509], [1.346, 3.662, 10.428], [4.767, 5.902, 9.818], [4.975, 0.903, 12.203], [7.556, 3.13, 10.698], [5.783, 10.123, 9.482], [6.369, 4.947, 14.439], [10.559, 2.3, 13.496], [1.708, 10.411, 6.792], [7.702, 8.119, 7.727], [9.097, 1.572, 5.419], [1.283, 0.135, 17.106], [2.144, 1.065, 16.087], [4.488, 10.1, 8.389], [6.295, 1.896, 7.532], [9.112, 1.258, 10.052], [3.396, 0.675, 12.562], [5.653, 8.899, 6.215], [4.717, 10.113, 6.78], [10.487, 3.394, 6.722], [2.086, 4.959, 10.972], [2.058, 6.658, 11.192], [3.826, 6.591, 10.877], [5.22, 5.689, 24.37], [8.607, 2.788, 19.912], [3.399, 8.052, 18.58], [6.659, 9.192, 22.843], [1.296, 0.549, 19.928], [2.651, 7.182, 16.474], [10.111, 4.258, 18.001], [8.019, 0.599, 20.036], [10.908, 7.365, 20.335], [7.016, 9.258, 20.662], [0.809, 3.636, 13.107], [4.752, 3.624, 19.725], [2.778, 5.691, 24.318], [1.408, 2.192, 22.838], [10.471, 9.191, 24.369], [5.544, 0.442, 22.552], [1.294, 5.47, 20.741], [6.289, 9.783, 17.278], [1.451, 7.211, 18.74], [10.793, 7.442, 22.555], [1.327, 5.963, 17.125], [5.545, 7.44, 22.556], [1.363, 4.67, 15.6], [10.794, 3.942, 22.554], [9.171, 8.638, 17.327], [2.778, 2.192, 24.311], [3.846, 6.301, 19.425], [9.325, 3.94, 23.947], [6.662, 2.191, 22.848], [6.701, 3.828, 19.994], [10.471, 5.691, 24.369], [7.721, 7.368, 20.119], [1.315, 9.135, 20.765], [5.544, 3.94, 22.555], [2.82, 0.439, 22.356], [2.254, 4.258, 18.188], [1.41, 5.692, 22.843], [2.778, 9.195, 24.316], [4.072, 3.939, 23.944], [8.029, 2.194, 24.325], [8.072, 3.937, 22.362], [5.578, 0.479, 15.983], [3.099, 4.628, 19.958], [10.174, 3.949, 20.05], [8.072, 0.446, 22.363], [9.317, 5.862, 20.189], [8.071, 7.441, 22.362], [5.219, 9.19, 24.367], [4.072, 0.439, 23.941], [9.859, 0.367, 20.183], [6.659, 5.69, 22.845], [8.154, -0.252, 18.158], [4.073, 7.44, 23.945], [8.029, 9.194, 24.316], [9.448, 8.289, 19.404], [2.822, 3.943, 22.357], [9.98, 6.792, 16.669], [9.324, 7.44, 23.946], [10.473, 2.19, 24.367], [10.793, 0.44, 22.551], [6.939, 4.027, 18.089], [6.681, 5.725, 20.699], [5.22, 2.188, 24.37], [6.443, 1.906, 20.813], [3.206, 1.346, 19.675], [4.726, 0.457, 20.396], [8.029, 5.692, 24.318], [5.824, 0.62, 18.752], [7.525, 7.24, 18.134], [2.822, 7.441, 22.361], [1.409, 9.191, 22.842], [9.325, 0.441, 23.946], [7.372, 1.818, 14.812], [3.223, 4.807, 13.692], [6.901, 4.322, 12.93], [5.512, 6.261, 14.12], [7.738, 8.952, 15.975], [6.918, 8.33, 13.628], [3.348, 9.151, 15.047], [4.188, 9.15, 20.017], [0.611, 1.274, 18.089], [4.498, 2.531, 17.326], [8.289, 5.406, 17.284], [2.155, 9.789, 18.185], [10.692, 9.644, 16.447], [4.774, 8.544, 17.235], [10.21, 5.968, 13.735], [0.777, 2.926, 16.673], [1.034, 2.502, 20.649]]}, "run_times": ["melt and quench of 2 cells with the learned potential PET-MAD, 64 runs (161 atoms): 2,278 to 5,481 s each on 4 vCPUs (AMD EPYC, Intel Xeon).", "r²SCAN relaxation in VASP, 127 runs (161 atoms): 1,347 to 9,140 s each on 16 vCPUs (AMD EPYC, Intel Xeon).", "HSE06 single point in VASP, 4 runs (161 atoms): 1,898 to 2,344 s each on 16 vCPUs (AMD EPYC)."]}